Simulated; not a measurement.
{"formula": "MgMnTaO6", "space_group": "P4_2nm", "property": "magnetic ground state among collinear orders", "method": {"name": "r²SCAN+U (U = 1.7 eV on Mn)", "program": "dft", "known_error": "On oxides and halides with a U in our tests, it told rightly whether a magnet has a net moment or is an antiferromagnet in 158 of 184, missed measured ordered moments by 0.3 μB on average, and gave an order to 10 of 11 that really have none. Its competing phases and elements may have used any of our builds. Put on one zero, their energies agreed within 0.13 meV per atom in nine of ten, but about one magnetic run in fifty ended in another state."}, "notes": ["The moments are spins alone, and a site's is that within a sphere whose radius is about 0.4 of its atom's shortest bond.", "A label such as O1 counts that element's sites, in the structure's order.", "The values with spin–orbit coupling rest on a further run, with no atom moved and the spins started along c. All the others leave it out.", "The polarisation is averaged over about 0.1 eV."], "caution": "Some of these results are doubtful; see the notes after them.", "structure": {"cell": {"a": 4.602, "c": 9.025}, "sites": [["Mg", "2a", 0, 0, 0], ["Mn", "2a", 0, 0, 0.331], ["Ta", "2a", 0, 0, 0.6588], ["O", "4c", 0.1891, 0.1891, 0.4909], ["O", "4c", 0.1993, 0.1993, 0.1795], ["O", "4c", 0.2127, 0.2127, 0.8223]], "relaxed_in": "r²SCAN+U (U = 1.7 eV on Mn)", "starting_structure": "a calculated one from the Alexandria database"}, "values": {"magnetic_order": "ferromagnetic", "kind_of_order_is_decided_in_this_method": false, "net_moment_μB_per_formula_unit": 2.0, "magnetisation_T": 0.24, "site_moments_μB": {"Mn": 2.52, "Ta": 0.03, "O1": -0.04, "O2": -0.13, "O3": -0.27}, "spin_polarisation_at_fermi_level_percent": 100, "whole_band_gap_of_the_insulating_spin_eV": 2.91, "with_spin_orbit": {"sizes_of_spin_moments_μB": {"Mn": 2.52, "O": {"from": 0.04, "to": 0.27}}, "net_spin_moment_μB_per_formula_unit": 2.0}, "without_it_on_the_same_k_points": {"sizes_of_spin_moments_μB": {"Mn": 2.52, "O": {"from": 0.04, "to": 0.27}}, "net_spin_moment_μB_per_formula_unit": 2.0}, "list_of_orders": [{"order": "parallel spins", "energy_meV_per_magnetic_atom": 0}, {"order": "spins opposed in none of the Mn–Mn pairs at 4.60 Å and half at 5.56 Å", "energy_meV_per_magnetic_atom": 3.5}, {"order": "spins opposed in none of the Mn–Mn pairs at 4.60 Å and all at 5.56 Å", "energy_meV_per_magnetic_atom": 6.8}, {"order": "spins opposed in 1/4 of the Mn–Mn pairs at 4.60 Å and 1/4 at 5.56 Å", "energy_meV_per_magnetic_atom": 23}, {"order": "spins opposed in all of the Mn–Mn pairs at 4.60 Å and half at 5.56 Å", "energy_meV_per_magnetic_atom": 58}]}, "ground_state": {"method": "r²SCAN+U", "program": "dft", "energy_above_hull_meV_per_atom": 144}, "notes_on_the_results": {"notes": ["By their coarse meshes of k-points, the list's energies can be several meV off.", "The magnetic order is undecided, since the lowest states are too close to rank with confidence. One of them has opposed spins and no net moment, and the values are for another.", "This is the lowest state found from 14 collinear starts. The list's distances and energies, per Mn, are from rougher runs with fewer k-points, on the structure relaxed from parallel spins. With the two compared states relaxed and with the full k-points, the best other state of short period (spins opposed in none of the pairs at 4.60 Å and all at 5.56 Å) lies 5.2 meV per Mn higher. An order that turns over less often, as with two layers up and two down, or unevenly, as with one spin in four, lies closer to parallel spins, at +3.5 meV per Mn with the full k-points, but isn't counted as the best other state. The list leaves out further states, from +43 up.", "The electrons with a U may settle in several states, and this is the lowest that a search found in this cell.", "It is a half-metal, with its gap in the minority spin.", "The crystal comes out as a metal with its U, which suits insulators: a U favours moments, and an order of charges or orbitals that would open a gap can be missed."]}}